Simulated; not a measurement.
{"subject": "Segregation of Ta to the coincidence interface of Mo(110) with N-terminated TiN(111)", "series": ["Guests at the coincidence interface of Mo(110) with N-terminated TiN(111), in which the guest changes", "Ta at the interfaces of Mo (bcc), in which the other material or the faces that meet changes"], "method": "Plane-wave PAW r²SCAN, at a cutoff of 510 eV, with no spin–orbit coupling, zero-point energy or entropy. The periodic cell has 174 sites and one guest for every 0.98 nm² of the interface, 7.7 Å from its images. Its size is fixed, and its second interface, whose atoms are held, is 12.5 Å away across the Mo. The learned potential PET-MAD proposed forms at the interface from 42 starts. r²SCAN relaxed 9 of those forms, mostly the likeliest to be lowest. The perfect crystal, in a cell of 128 sites, was searched likewise. The starts had the guest both on sites and in holes, and an atom that it replaces goes to the perfect crystal. A guest beside a vacancy wasn't tried, and a large one may lie lower there. Nor was it tried on the sites of the TiN or inside that, where it may lie lower. Relaxations ran to 0.015 eV/Å, looser than the program's default, on 4 k-points with a Gaussian smearing of 0.25 eV. Each energy is a single point on 27 k-points, at a smearing of 0.15 eV, with a search for lower electronic states, extrapolated to no smearing. In those the program solves a few k-points and interpolates to the rest, which isn't its default, and the search's trials take a coarser mesh. The other cells' meshes are about as dense. The other methods are such single points on r²SCAN's lowest structures, scaled to their own volume of Mo: PBEsol (480 eV, lengths × 0.9932) and RPBE (480 eV, lengths × 1.008). Neighbours are an element's atoms up to 1.25 times as far as its nearest. A segregation energy is a form's energy less that of the guest's lowest form in the perfect crystal, so a negative one means that the interface binds it. Whether the guest would dissolve or precipitate isn't tested.", "known_errors": "In our tests on 6 cases at interfaces, twice the area moved the lowest segregation energy by 0.04 eV on average (8% of the mean size, and at most 0.11 eV), and the change in the work of separation by 0.07 eV on average (8% of the mean size, and at most 0.18 eV). Harder searches on other potentials found a form over 0.05 eV lower, in the bulk or at the interface, in none of 20 random cases, and on the faces in 4 of 20. None of those tests had a compound wire or SiO2. ", "lab_check": "Too few measurements could be compared to pass or fail our segregation energies at interfaces. Against the only one, a loosely measured enthalpy at Al's interface with Al₂O₃, r²SCAN bound the guest too weakly, by 57% of the measured size.", "clean_interface": {"method": "r²SCAN", "surface_cells_of_wire_and_partner": [14, 13], "angle_between_their_shortest_lattice_vectors_deg": 0.8, "wire_strain_percent": 0, "partner_principal_strains_percent": [0.2, -2.7], "wire_thickness_A": 12.5, "partner_thickness_A": 8.9, "wire_atoms_in_a_full_layer": 14, "wire_atoms_added_at_the_interface": -1, "wires_outer_layers": [{"atoms": 13, "spacing_from_the_partners_first_layer_A": 1.27}], "pairs_across_the_interface": {"Mo-N": {"shortest_A": 2.07, "within_2.7_A": {"pairs_per_nm2": 39.7, "mean_A": 2.13}}, "Mo-Ti": {"shortest_A": 2.92, "within_3.77_A": {"pairs_per_nm2": 39.7, "mean_A": 3.05}}}, "work_of_separation_J_m2": 5.24, "parted_face": "The faces keep the interface's own arrangement or number of atoms, so they aren't both perfect.", "work_of_adhesion_against_a_perfect_face_J_m2": 4.75, "work_of_parting_one_layer_within_the_wire_J_m2": 5.84, "found_by": "learned potentials' searches over translations and the number of the wire's atoms, with the lowest forms relaxed in r²SCAN. The orientation and termination were chosen, and the interface was kept sharp."}, "in_the_perfect_crystal": [{"form": "in place of Mo", "r²SCAN": {"site_without_the_guest": {"neighbours": "14 Mo at a mean 2.91 Å", "Voronoi_volume_A3": 15.6}, "guest_to_neighbours_A": {"Mo": [2.75, 2.75, 2.75, 2.75, 2.75, 2.75, 2.75, 2.75, 3.15, 3.15, 3.15, 3.15, 3.15, 3.15]}, "guest_Voronoi_volume_A3": 15.9, "largest_move_of_the_host_A": 0.02, "guest_Bader_charge_e": 0.61, "guest_Hirshfeld_moment_muB": 0.0}, "PBEsol": {"guest_Hirshfeld_moment_muB": 0.0}, "RPBE": {"guest_Hirshfeld_moment_muB": 0.0}}], "at_the_interface": [{"form": "in place of Mo, 0.7 Å from the plane", "such_places_per_nm2": 1.02, "r²SCAN": {"site_without_the_guest": {"neighbours": "3 N at a mean 2.13 Å and 9 Mo at a mean 2.94 Å", "Voronoi_volume_A3": 13.4}, "guest_to_neighbours_A": {"N": [2.09, 2.14, 2.15], "Mo": [2.69, 2.89, 2.98, 2.98, 3.0, 3.01, 3.01, 3.01, 3.05]}, "guest_Voronoi_volume_A3": 13.6, "largest_move_of_the_host_A": 0.08, "guest_Bader_charge_e": 1.39, "guest_Hirshfeld_moment_muB": 0.0, "segregation_energy_eV": -0.64}, "PBEsol": {"guest_Hirshfeld_moment_muB": 0.0}, "RPBE": {"guest_Hirshfeld_moment_muB": 0.0}}, {"form": "in place of Mo, 0.7 Å from the plane", "such_places_per_nm2": 1.02, "r²SCAN": {"site_without_the_guest": {"neighbours": "3 N at a mean 2.14 Å and 9 Mo at a mean 2.93 Å", "Voronoi_volume_A3": 13.4}, "guest_to_neighbours_A": {"N": [2.1, 2.14, 2.14], "Mo": [2.69, 2.91, 2.94, 2.95, 2.95, 2.99, 3.02, 3.03, 3.1, 3.34]}, "guest_Voronoi_volume_A3": 13.5, "largest_move_of_the_host_A": 0.05, "guest_Bader_charge_e": 1.38, "guest_Hirshfeld_moment_muB": 0.0, "segregation_energy_eV": -0.64}}, {"form": "in place of Mo, 0.7 Å from the plane", "such_places_per_nm2": 1.02, "r²SCAN": {"site_without_the_guest": {"neighbours": "3 N at a mean 2.14 Å and 10 Mo at a mean 2.96 Å", "Voronoi_volume_A3": 13.3}, "guest_to_neighbours_A": {"N": [2.11, 2.13, 2.14], "Mo": [2.71, 2.85, 2.91, 2.93, 2.98, 2.98, 3.01, 3.04, 3.18, 3.26]}, "guest_Voronoi_volume_A3": 13.5, "largest_move_of_the_host_A": 0.04, "guest_Bader_charge_e": 1.37, "guest_Hirshfeld_moment_muB": 0.0, "segregation_energy_eV": -0.62}}, {"form": "in place of Mo, 0.6 Å from the plane", "such_places_per_nm2": 1.02, "r²SCAN": {"site_without_the_guest": {"neighbours": "3 N at a mean 2.12 Å and 9 Mo at a mean 2.95 Å", "Voronoi_volume_A3": 13.5}, "guest_to_neighbours_A": {"N": [2.08, 2.12, 2.16], "Mo": [2.69, 2.86, 2.92, 2.97, 3.01, 3.02, 3.03, 3.08, 3.13]}, "guest_Voronoi_volume_A3": 13.7, "largest_move_of_the_host_A": 0.08, "guest_Bader_charge_e": 1.39, "guest_Hirshfeld_moment_muB": 0.0, "segregation_energy_eV": -0.61}}, {"form": "in place of Mo, 0.7 Å from the plane", "such_places_per_nm2": 1.02, "r²SCAN": {"site_without_the_guest": {"neighbours": "3 N at a mean 2.13 Å and 10 Mo at a mean 2.96 Å", "Voronoi_volume_A3": 13.3}, "guest_to_neighbours_A": {"N": [2.12, 2.13, 2.13], "Mo": [2.74, 2.82, 2.89, 2.92, 2.97, 2.98, 3.03, 3.04, 3.19, 3.26]}, "guest_Voronoi_volume_A3": 13.5, "largest_move_of_the_host_A": 0.04, "guest_Bader_charge_e": 1.37, "guest_Hirshfeld_moment_muB": 0.0, "segregation_energy_eV": -0.57}}, {"form": "in place of Mo, 0.6 Å from the plane", "such_places_per_nm2": 1.02, "r²SCAN": {"site_without_the_guest": {"neighbours": "3 N at a mean 2.12 Å and 8 Mo at a mean 2.91 Å", "Voronoi_volume_A3": 13.6}, "guest_to_neighbours_A": {"N": [2.09, 2.1, 2.16], "Mo": [2.71, 2.85, 2.86, 2.93, 3.03, 3.04, 3.06, 3.07, 3.32]}, "guest_Voronoi_volume_A3": 13.8, "largest_move_of_the_host_A": 0.08, "guest_Bader_charge_e": 1.39, "guest_Hirshfeld_moment_muB": 0.0, "segregation_energy_eV": -0.55}}, {"form": "in place of Mo, 0.6 Å from the plane (the tightest site)", "such_places_per_nm2": 1.02, "r²SCAN": {"site_without_the_guest": {"neighbours": "3 N at a mean 2.13 Å and 10 Mo at a mean 2.96 Å", "Voronoi_volume_A3": 13.3}, "guest_to_neighbours_A": {"N": [2.12, 2.13, 2.14], "Mo": [2.79, 2.8, 2.88, 2.91, 2.95, 2.99, 3.02, 3.04, 3.13, 3.35]}, "guest_Voronoi_volume_A3": 13.5, "largest_move_of_the_host_A": 0.04, "guest_Bader_charge_e": 1.37, "guest_Hirshfeld_moment_muB": 0.0, "segregation_energy_eV": -0.54}}, {"form": "in place of Mo, 3.0 Å from the plane (the roomiest site)", "such_places_per_nm2": 1.02, "r²SCAN": {"site_without_the_guest": {"neighbours": "12 Mo at a mean 2.89 Å and 3 N at a mean 4.04 Å", "Voronoi_volume_A3": 16.3}, "guest_to_neighbours_A": {"Mo": [2.72, 2.72, 2.74, 2.76, 2.77, 2.78, 2.79, 2.92, 3.14, 3.17, 3.2, 3.23], "N": [3.69, 4.21, 4.22]}, "guest_Voronoi_volume_A3": 16.8, "largest_move_of_the_host_A": 0.05, "guest_Bader_charge_e": 0.61, "guest_Hirshfeld_moment_muB": 0.0, "segregation_energy_eV": 0.04}}], "lowest_form": {"segregation_energy_eV": {"r²SCAN": -0.64, "PBEsol": -0.54, "RPBE": -0.55}, "agreement": "The methods agree on the sign. In r²SCAN, PBEsol and RPBE the interface binds the guest. They span 0.10 eV, or 16% of the largest."}, "cohesion": {"method": "The cell is parted between its two materials by 13 Å of vacuum, with a dipole correction, and relaxed. The change in the work of separation is the guest's energy on the faces less that in its lowest form at the interface (Rice and Wang's measure), so a positive one strengthens it and a negative one embrittles it. This is ideal brittle parting, with no plasticity, and it matters only as far as the guest gathers there. r²SCAN relaxed 13 of the potential's forms on the faces. Some places that would also draw an added Mo atom out of the perfect crystal aren't counted for an added guest. The two materials stay joined at the cell's second interface.", "lab_check": "This sort missed its lab check, of the sign of a guest's effect on adhesion. With the guest in the lowest form that counted on either face, r²SCAN (in some cases r²SCAN+rVV10) had the right sign in 12 of 13 cases where it lowers a measured adhesion, and in 6 of 11 where it raises one (3 of 11 before we found values on oxides' faces unsound, and stopped counting them). With the guest kept on the wire's face those were 9 of 13 and 9 of 11. Most of the measurements are loose, and a bare face can be far more reactive than a real one.", "doubts": ["Some of these results are doubtful; see the notes after them."], "with_the_guest_on_the_face_of_the_wire": {"form": "in place of Mo, 2.1 Å beneath the outermost plane of the face of Mo", "r²SCAN": {"site_without_the_guest": {"neighbours": "12 Mo at a mean 2.92 Å", "Voronoi_volume_A3": 17.9}, "guest_to_neighbours_A": {"Mo": [2.74, 2.74, 2.75, 2.76, 2.88, 2.88, 2.97, 2.99, 3.16, 3.16, 3.26, 3.27]}, "guest_Voronoi_volume_A3": 18.7, "largest_move_of_the_host_A": 0.07, "guest_Bader_charge_e": 0.68, "guest_Hirshfeld_moment_muB": 0.0, "change_in_work_function_eV": -0.03, "segregation_energy_eV": -0.06}, "PBEsol": {"guest_Hirshfeld_moment_muB": 0.0}, "RPBE": {"guest_Hirshfeld_moment_muB": 0.0}, "change_in_work_of_separation_eV_per_guest": {"r²SCAN": 0.58, "PBEsol": 0.47, "RPBE": 0.5}}, "with_the_guest_on_the_face_of_the_other_material": {"form": "added, 1.0 Å beyond the outermost plane of the face of TiN", "r²SCAN": {"guest_to_neighbours_A": {"N": [1.86, 1.86, 1.86]}, "largest_move_of_the_host_A": 0.35, "guest_Bader_charge_e": 2.23, "guest_Hirshfeld_moment_muB": 0.0, "change_in_work_function_eV": -2.81}, "PBEsol": {"guest_Hirshfeld_moment_muB": 0.0}, "RPBE": {"guest_Hirshfeld_moment_muB": 0.15}}, "notes_on_the_results": {"doubts": ["So its faces are metastable, and the value of a guest that disturbs them is unsure by up to about 1.4 eV."]}}, "structure": {"about": "The lowest form at the interface, relaxed in r²SCAN, in Å, from the guest outwards. The interface is normal to z.", "cell": [[7.276, 2.573, 0.0], [-1.819, 12.863, 0.0], [-0.276, -3.55, 21.373]], "atoms": "Ta 0.00 0.00 0.00; N 1.42 -0.86 1.27; N -1.50 -0.86 1.26; N -0.18 1.73 1.26; Mo -0.48 -1.27 -2.32; Mo 1.35 2.55 0.03; Ti 1.31 0.86 2.53; Mo 2.98 -0.01 -0.02; Mo -2.98 -0.03 0.03; Mo 1.35 1.34 -2.33; Mo 1.43 -2.64 0.00; Mo -1.46 -2.63 0.00; Mo -1.34 1.35 -2.34; Mo -1.72 2.52 0.04; Ti -0.09 -1.75 2.52; Ti -1.66 0.87 2.51; Mo 2.27 -1.24 -2.26; N 2.80 1.72 1.27; N -0.15 -0.02 3.70; N -0.04 -3.49 1.30; N -3.19 1.75 1.29; Mo -3.21 -1.24 -2.30; Ti 2.82 -1.74 2.52; Ti -0.29 3.42 2.52; Ti -3.01 -1.71 2.48; Mo 0.53 -3.81 -2.26; Mo 0.50 0.07 -4.52; N 2.79 -0.02 3.71; N 1.12 4.31 1.32; Mo 0.57 3.99 -2.30; N 1.22 2.56 3.71; N 2.87 -3.49 1.31; N -2.94 -3.48 1.30; N 1.38 -2.61 3.75; N -1.56 -2.60 3.73; N -3.10 -0.02 3.70; N -1.83 4.28 1.32; N -1.73 2.56 3.73; Mo -2.24 -3.81 -2.26; Ti 2.66 3.45 2.53; Mo -2.23 0.08 -4.53; Mo -2.14 3.99 -2.31; Mo -0.39 5.08 0.04; Mo -0.07 -5.22 0.02; Ti 1.32 -0.89 4.98; Ti 1.41 -4.33 2.58; Ti -0.22 1.70 4.96; Ti -1.51 -4.33 2.57; Ti -1.61 -0.89 4.96; Mo -0.40 2.67 -4.55; Mo -1.31 -2.50 -4.51; Mo 1.42 -2.50 -4.51; Ti -3.24 3.44 2.57; Mo 3.29 -3.78 -2.27; Mo 3.23 0.07 -4.51; Mo 3.26 3.97 -2.31; Mo 2.57 5.08 0.04; Mo 2.33 2.66 -4.53; Ti 2.73 1.69 4.95; Mo 2.83 -5.23 0.02; Mo -2.95 -5.21 0.02; Mo -3.33 5.07 0.03; Ti -0.09 -3.47 5.02; Ti -3.17 1.68 4.96; Mo -3.12 2.67 -4.55; N 1.27 0.85 6.15; N 1.40 -6.04 1.33; N -0.35 5.13 3.78; N -1.51 -6.06 1.32; N -0.05 -5.18 3.79; N -0.14 -1.73 6.19; N -1.68 0.84 6.16; Ti 1.10 5.99 2.59; Mo 4.16 -2.49 -4.51; Ti 1.15 4.25 4.98; Ti 2.85 -3.46 5.04; Ti -3.02 -3.46 4.99; Mo -0.38 -5.07 -4.52; Ti -1.79 4.25 5.01; Mo -0.40 -1.20 -6.71; Mo -1.24 -6.33 -2.29; N 2.60 5.14 3.76; Mo -0.32 6.55 -2.30; Mo -1.33 1.38 -6.74; Mo 1.41 1.38 -6.73; N 2.88 -5.17 3.79; N 2.80 -1.73 6.22; Mo -1.29 5.24 -4.53; N -2.97 -5.18 3.77; Mo 1.43 5.24 -4.53; N -0.29 3.40 6.21; N -3.07 -1.73 6.16; Mo 2.35 -5.06 -4.53; Mo 2.34 -1.21 -6.70; Ti -0.01 -6.88 2.59; Ti -0.20 0.02 7.36; Mo 2.41 6.56 -2.31; N 2.50 6.83 1.33; Mo -3.14 -1.20 -6.72; N 2.65 3.40 6.18; Mo 0.54 -3.78 -6.72; N -1.54 -4.31 6.27; N 1.39 -4.32 6.31; N -3.24 3.40 6.26; Ti 2.73 0.03 7.35; Mo 0.51 3.95 -6.76; Ti -2.94 -6.89 2.59; Ti 1.22 2.54 7.41; Ti 1.31 -2.56 7.41; Ti -1.61 -2.54 7.38; Mo -4.02 5.23 -4.53; Ti 1.43 -6.02 5.07; Mo -2.20 -3.79 -6.71; Ti -3.11 -0.01 7.39; Ti -1.73 2.53 7.42; Ti -1.49 -6.04 5.08; Mo -2.21 3.96 -6.78; Mo 3.27 -3.78 -6.73; Mo 3.22 3.96 -6.76; N -0.27 1.64 8.55; N 1.10 5.97 6.28; N -1.47 -7.73 3.79; N -1.62 -0.80 8.61; N 1.34 -0.73 8.71; Ti 2.55 6.82 5.04; Mo 0.53 0.11 -8.88; Ti -0.34 5.10 7.48; N 2.70 1.70 8.55; Ti -0.08 -5.17 7.58; Mo -2.22 0.09 -8.95; N -3.19 1.58 8.59; Mo -1.29 -2.50 -8.90; N -0.02 -6.89 6.32; N -0.21 -3.27 8.76; Mo 1.44 -2.50 -8.92; Mo -0.38 2.65 -8.99; Ti 2.61 5.08 7.46; Mo -0.37 6.52 -6.77; Mo 3.25 0.10 -8.91; Ti -3.02 -5.14 7.47; Ti 2.88 -5.16 7.53; Mo 2.34 2.64 -8.98; N 1.10 4.09 8.71; Mo 2.35 6.52 -6.78; N 2.66 -3.27 8.80; N -1.80 4.12 8.70; N -2.95 -6.89 6.31; N -3.07 -3.30 8.72; Mo -3.09 6.52 -6.75; Mo -3.09 2.64 -9.02; Mo 4.16 -2.50 -8.92; Mo 0.18 0.33 10.16; Mo -0.37 -5.04 -9.01; Mo 1.20 -2.27 10.14; Mo -1.63 -2.28 10.10; Mo 2.88 0.25 10.09; Mo -0.52 3.08 10.04; Mo -2.50 0.35 10.22; Mo -1.31 5.26 -9.06; Mo 1.44 5.24 -9.06; Mo 2.11 2.92 10.20; N -1.62 -5.94 8.91; N 1.57 -6.16 8.78; Ti -1.47 -7.72 7.54; Mo -3.23 3.05 10.02; Mo -4.03 5.26 -9.02; Mo -0.58 -4.65 10.36; Mo 2.05 -4.76 10.26; Mo -3.25 -4.86 10.17; Mo 0.52 7.84 -9.01; Mo 0.14 -7.16 10.05; N -2.84 -8.77 8.74; Mo 3.03 -7.23 10.07; Mo -2.57 -7.41 10.28"}, "run_times": ["relaxations with the learned potential PET-MAD, which propose the guest's sites, 3 runs (128 to 174 atoms): 175 to 290 s each on 16 vCPUs (AMD EPYC, Intel Xeon).", "r²SCAN relaxation, 15 runs (128 to 174 atoms): 151 to 1,478 s each on 8 vCPUs (AMD EPYC, Intel Xeon).", "r²SCAN single point, with a search for lower electronic states, in the DFT code, 3 runs (128 to 174 atoms): 35 to 81 s each on one H200.", "PBEsol stresses of the perfect crystal, for its lattice, in the DFT code (1 atoms): 5 s on 16 vCPUs (AMD EPYC).", "PBEsol single point, with a search for lower electronic states, in the DFT code, 3 runs (128 to 174 atoms): 30 to 34 s each on one H200.", "PBEsol single point, with a search for lower electronic states, in the DFT code (128 atoms): 269 s on 16 vCPUs (AMD EPYC).", "RPBE stresses of the perfect crystal, for its lattice, in the DFT code (1 atoms): 4 s on 16 vCPUs (AMD EPYC).", "RPBE single point, with a search for lower electronic states, in the DFT code, 3 runs (128 to 174 atoms): 17 to 40 s each on one H200.", "RPBE single point, with a search for lower electronic states, in the DFT code (128 atoms): 164 s on 16 vCPUs (AMD EPYC).", "r²SCAN single point, with a search for lower electronic states, in the DFT code (174 atoms): 954 s on 16 vCPUs (AMD EPYC).", "r²SCAN single point, with a search for lower electronic states, in the DFT code, 12 runs (174 to 175 atoms): 47 to 128 s each on one H100.", "PBEsol single point, with a search for lower electronic states, in the DFT code, 5 runs (174 to 175 atoms): 37 to 46 s each on one H100.", "RPBE single point, with a search for lower electronic states, in the DFT code, 5 runs (174 to 175 atoms): 26 to 89 s each on one H100.", "r²SCAN relaxation (174 atoms): 18 s on one H200.", "r²SCAN relaxation, 17 runs (174 to 175 atoms): 19 to 34 s each on one H100."]}